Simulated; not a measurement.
{"formula": "Y3Mg4Au4", "space_group": "Immm", "property": "Bader charges", "method": {"name": "r²SCAN, with Bader's analysis of the density", "program": "our DFT code", "known_error": "In our tests on over 100 crystals, our DFT code's and VASP's mean charges of an element differed by 0.01 e in the median, and by about 0.3 e at most, in perchlorates, where our DFT code's match a calculation with all the electrons."}, "notes": ["Sites are numbered by element in the order of the structure's list, and are given only where an element's atoms differ by 0.05 e or more.", "A Bader charge is not an oxidation state: in a salt it's usually smaller, and in an alloy it also counts how the atoms share the space.", "Our own script averages the atoms' charges, and gives any maximum of the density on a bond between two like atoms of a non-metal or metalloid to those atoms.", "Electrons between the atoms, as in an electride, count as an atom's unless the density has a maximum there.", "The values leave out spin–orbit coupling."], "values": {"mean_charges_e": {"Y": 1.7, "Mg": 1.45, "Au": -2.73}, "charges_of_unlike_sites_e": {"Au1": -2.42, "Au2": -3.03}, "mean_basin_volumes_Å3": {"Y": 17.1, "Mg": 7.5, "Au": 41.0}}, "structure": {"cell": {"a": 3.899, "b": 8.111, "c": 15.497}, "sites": [["Y", "2a", 0, 0, 0], ["Y", "4j", 0.5, 0, 0.389], ["Mg", "8l", 0, 0.3105, 0.3283], ["Au", "4h", 0, 0.204, 0.5], ["Au", "4i", 0, 0, 0.2414]], "relaxed_in": "r²SCAN", "starting_structure": "a calculated one from the Alexandria database"}, "ground_state": {"method": "r²SCAN", "program": "our DFT code", "energy_above_hull_meV_per_atom": 31, "magnetic_order": "none"}, "run_times": {"this_property": ["Our DFT code, r²SCAN single point with Bader charges (11 atoms, 400 k-points): 12 s on 16 vCPUs (AMD EPYC)."]}}